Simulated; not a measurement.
{"formula": "Zr4NbRh3", "space_group": "P4/mmm", "property": "orbital make-up of the electronic states", "method": {"name": "r²SCAN, with Löwdin's projections of the states", "program": "our DFT code", "known_error": "In our tests on 61 crystals, our DFT code and VASP agreed within 0.05 eV on a centre and 1 point on a share nine times in ten, but another choice of orbitals often changes a share by 10 to 60% of itself, and typically moves a centre by 0.1 eV, or by 0.3 for an early metal's d and 0.7 for a metal's p."}, "notes": ["Our DFT code projects the states on free atoms' orbitals, made orthogonal by Löwdin's method, and our own script averages over energy, so counts and shares are approximate.", "A shell's centre is the mean energy of the middle 80% of its filled states, over all its element's atoms, and its marks are the means around their 10% and 90% points. Its count includes its share of the bonds, so a formally empty shell has one too.", "Energies are from the Fermi level, and states are counted down to −12 eV, or −17 for Zr 4d and Nb 4d. A shell may have gaps between its marks, so its centre is a mean and needn't be a level. Weight in a distant band can pull a mark far out, and the centre too.", "Densities of states are of both spins, and are converged to about 5%, except beside narrow peaks and in dips. Those at the Fermi level are averaged over about 0.1 eV, so beside a steep edge they take in its tail.", "The rest of the states lies in shells that aren't named, such as most elements' outer s, or in no orbital, as between the atoms. Most metals' empty p shells aren't projected on, so their neighbours' counts and shares take in part of that weight."], "values": {"filled_shells": {"Zr 4d": {"electrons_per_atom": 2.9, "centre_eV": -2.51, "lower_mark_eV": -4.5, "upper_mark_eV": -0.5}, "Nb 4d": {"electrons_per_atom": 4.4, "centre_eV": -1.46, "lower_mark_eV": -3.1, "upper_mark_eV": -0.3}, "Rh 4d": {"electrons_per_atom": 8.3, "centre_eV": -3.17, "lower_mark_eV": -4.4, "upper_mark_eV": -1.6}}, "states_at_the_fermi_level_per_eV_per_atom": 0.75, "mean_states_per_eV_per_atom_in_ranges_from_the_fermi_level": {"−1.5 to 0 eV": 0.78, "−0.3 to 0 eV": 0.68, "0 to 0.3 eV": 0.84, "0 to 1.5 eV": 1.1}, "shares_at_the_fermi_level_percent": {"Zr 4d": 43, "Rh 4d": 22, "Nb 4d": 21, "the rest": 13}, "states_at_the_fermi_level_per_eV_per_atom_of_its_element": {"Zr 4d": 0.65, "Nb 4d": 1.29, "Rh 4d": 0.45}}, "structure": {"cell": {"a": 3.337, "c": 13.122}, "sites": [["Zr", "2g", 0, 0, 0.1323], ["Zr", "2g", 0, 0, 0.3777], ["Nb", "1c", 0.5, 0.5, 0], ["Rh", "1d", 0.5, 0.5, 0.5], ["Rh", "2h", 0.5, 0.5, 0.263]], "relaxed_in": "r²SCAN", "starting_structure": "a calculated one from the Alexandria database"}, "ground_state": {"method": "r²SCAN", "program": "our DFT code", "energy_above_hull_meV_per_atom": 50, "magnetic_order": "none"}, "notes_on_the_results": {"notes": ["Within 1.5 eV of the Fermi level the density of states, per eV and atom and averaged over about 0.1 eV, is highest (1.40) at +1.35 eV. Within 1.5 eV of the Fermi level it is lowest (0.64) at −0.25 eV."]}, "run_times": {"this_property": ["Our DFT code, r²SCAN single point with density of states (8 atoms, 363 k-points, 2,000-point k-mesh for the density of states): 18 s on 16 vCPUs (AMD EPYC)."]}}